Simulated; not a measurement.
{"formula": "Hf2SnC", "space_group": "P6_3/mmc", "property": "relaxed structure and ground state", "method": {"name": "r²SCAN+D3", "program": "dft", "in_general": "The crystal is relaxed with density functional theory in a plane-wave PAW code, using r²SCAN+D3, with spin. That is r²SCAN, a meta-GGA functional, with the D3(BJ) correction for dispersion forces. DFT starts from a learned potential's guess (PET-MAD or PET-OMat) where that lies near the starting structure, and from the starting structure too where the guess goes far. A few collinear magnetic orders are tried wherever a moment survives, and the relaxation keeps the starting symmetry unless such an order lowers it. All this is at 0 K, for perfectly ordered crystals, without zero-point energy, spin–orbit coupling or a Hubbard U. D3 adds an attraction between pairs of atoms, whose strength goes by their elements and their numbers of neighbours. It is used with Becke–Johnson damping and without its three-body term. D4 has one, but its pair terms differ too, since they depend on charges and have other fitted numbers. In the binding between layers, chains or molecules, that difference outweighed the triples in about half of 38 crystals that we compared. For some elements the pairs' strength can change abruptly with the number of neighbours, which put steps of up to 75 meV per atom in the energies of their measured crystals as we scaled the cells. Such steps turned up with Cr, Mn, Fe, Co, Ni, Ge, Mo, Tc, Ru, Pd, In, Sn, W, Re, Tl and Pb, though seldom with some of them.", "caveats": ["Grey tin, the reference for Sn, really lies about 0.02 eV per atom below white tin, the metal (Mehl et al., arXiv:2010.07168), and r²SCAN makes that 0.13. So a metal's formation energy can be about 0.1 eV too high for each Sn atom, as our fit to measured intermetallics also finds, with a wide scatter. That changes its energy above competing phases only as far as elemental Sn is one of those competing phases."]}, "notes": ["Grey tin, the reference for Sn, really lies about 0.02 eV per atom below white tin, the metal (Mehl et al., arXiv:2010.07168), and r²SCAN makes that 0.13. So a metal's formation energy can be about 0.1 eV too high for each Sn atom, as our fit to measured intermetallics also finds, with a wide scatter. That changes its energy above competing phases only as far as elemental Sn is one of those competing phases.", "The dispersion term of r²SCAN+D3 can change abruptly with an atom's number of neighbours. As we scaled measured crystals' cells, this put steps of up to 6 meV per atom in the energies of some with Sn. We didn't check this crystal or its elements' references for such a step. One could make its cell and energy wrong."], "structure": {"cell": {"a": 3.314, "c": 14.386}, "sites": [["Hf", "4f", "1/3", "2/3", 0.5853], ["Sn", "2c", "1/3", "2/3", 0.25], ["C", "2a", 0, 0, 0]], "relaxed_in": "r²SCAN+D3", "starting_structure": "a calculated one from the Materials Project", "before_relaxation": {"space_group": "P6_3/mmc", "cell": {"a": 3.327, "c": 14.416}, "sites": [["Hf", "4f", "1/3", "2/3", 0.5844], ["Sn", "2c", "1/3", "2/3", 0.25], ["C", "2a", 0, 0, 0]]}}, "values": {"volume_Å3_per_atom": 17.1, "density_g_per_cm3": 11.84, "formation_energy_eV_per_atom": -0.868, "band_gap_eV": 0.0, "magnetic_order": "none"}, "notes_on_the_results": {"notes": ["Relaxed Hf₂SnC: space group P6_3/mmc, 8 atoms in the primitive cell, 17.10 Å³ per atom, 11.84 g/cm³", "Neighbours: Hf has 3 C at 2.27 Å, 3 Sn at 3.05 Å and 9 Hf (3 at 3.11 and 6 at 3.31 Å). Sn has 6 Hf at 3.05 Å and 6 Sn at 3.31 Å [anticuboctahedron]. C has 6 Hf at 2.27 Å [CHf₆ octahedron, angles 86 to 94°].", "Formation energy: −0.868 eV per atom, from hcp Hf (space group P6_3/mmc), grey Sn (space group Fd-3m) and graphite (space group P6_3/mmc).", "Magnetism: no moments. No lower state came from starting with parallel spins.", "Band gap (r²SCAN+D3): none, so it is a metal. The density of states at the Fermi level, averaged over about 0.1 eV, is 0.37 per eV per atom."]}, "run_times": {"this_calculation": ["r²SCAN+D3 single point, 5 runs (8 atoms): from 5 s (363 k-points, light settings) to 10 s (900 k-points) on 4 vCPUs (AMD EPYC), summing to 36 s.", "r²SCAN+D3 relaxation (8 atoms, 363 k-points, 5 steps): 9 s on 4 vCPUs (AMD EPYC).", "r²SCAN+D3 relaxation (8 atoms, 900 k-points, 5 steps): 8 s on 16 vCPUs (AMD EPYC).", "r²SCAN+D3 single point with band energies (8 atoms, 432 k-points, bands at 150 k-points): 12 s on 4 vCPUs (AMD EPYC).", "s-dftd3, D3 dispersion energies at several volumes (8 atoms): 1 s on 4 vCPUs (AMD EPYC).", "Together these used 6.0 vCPU-minutes."]}}